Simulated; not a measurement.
{"formula": "C19H11NO3", "space_group": "P-1", "property": "orbital make-up of the electronic states", "method": {"name": "r²SCAN+rVV10, with Löwdin's projections of the states", "program": "our DFT code", "known_error": "In our tests on 61 crystals, our DFT code and VASP agreed within 0.05 eV on a centre and 1 point on a share nine times in ten, but another choice of orbitals often changes a share by 10 to 60% of itself, and typically moves a centre by 0.1 eV, or by 0.3 for an early metal's d and 0.7 for a metal's p."}, "notes": ["Our DFT code projects the states on free atoms' orbitals, made orthogonal by Löwdin's method, and our own script averages over energy, so counts and shares are approximate.", "A shell's centre is the mean energy of the middle 80% of its filled states, over all its element's atoms, and its marks are the means around their 10% and 90% points. Its count includes its share of the bonds, so a formally empty shell has one too.", "What a shell has below the lowest energy that is counted, as in the 2s bands of N, O and F, is left out, so its count can be short.", "Energies are from the valence-band top, and states are counted down to −12 eV. A shell may have gaps between its marks, so its centre is a mean and needn't be a level. Weight in a distant band can pull a mark far out, and the centre too.", "The shares of the highest filled and the lowest empty state are means over any states that are degenerate with them. Those within 0.3 eV can differ, since a flatter band nearby can outweigh that state.", "The rest of the states lies in shells that aren't named, such as most elements' outer s, or in no orbital, as between the atoms.", "The remaining notes are on the crystal's structure and ground state.", "In a crystal of molecules, the gap in r²SCAN+rVV10 was typically 35 to 45% narrower than by G₀W₀ in our tests."], "structure": {"cell": {"a": 7.094, "b": 9.607, "c": 10.305, "alpha": 70.12, "beta": 83.72, "gamma": 77.84}, "sites": [["C", "2i", 0.0638, 0.4459, 0.2974], ["C", "2i", 0.1271, 0.4692, 0.1604], ["C", "2i", 0.1581, 0.1008, 0.0782], ["C", "2i", 0.1697, 0.9626, 0.3269], ["C", "2i", 0.1766, 0.3442, 0.405], ["C", "2i", 0.1965, 0.106, 0.944], ["C", "2i", 0.2118, 0.9653, 0.1892], ["C", "2i", 0.2167, 0.832, 0.4354], ["C", "2i", 0.2897, 0.9735, 0.9179], ["C", "2i", 0.3044, 0.3867, 0.1349], ["C", "2i", 0.3058, 0.6976, 0.4102], ["C", "2i", 0.3069, 0.8285, 0.1641], ["C", "2i", 0.3344, 0.9514, 0.7845], ["C", "2i", 0.3442, 0.8386, 0.0239], ["C", "2i", 0.3502, 0.6952, 0.2777], ["C", "2i", 0.3571, 0.2649, 0.3789], ["C", "2i", 0.3933, 0.3732, 0.0027], ["C", "2i", 0.3972, 0.779, 0.8168], ["C", "2i", 0.4178, 0.2872, 0.2424], ["H", "2i", 0.0396, 0.5476, 0.0768], ["H", "2i", 0.0756, 0.4933, 0.6796], ["H", "2i", 0.0801, 0.1982, 0.1041], ["H", "2i", 0.0987, 0.0662, 0.3452], ["H", "2i", 0.1228, 0.3241, 0.5112], ["H", "2i", 0.156, 0.208, 0.8579], ["H", "2i", 0.186, 0.8317, 0.5409], ["H", "2i", 0.257, 0.6244, 0.8189], ["H", "2i", 0.3401, 0.5946, 0.4967], ["H", "2i", 0.4193, 0.5919, 0.2589], ["H", "2i", 0.4418, 0.1851, 0.463], ["O", "2i", 0.2344, 0.7352, 0.7878], ["O", "2i", 0.3126, 0.042, 0.6696], ["O", "2i", 0.3242, 0.4304, 0.8882], ["N", "2i", 0.4308, 0.7241, 0.9677]], "relaxed_in": "r²SCAN+rVV10", "starting_structure": "a measured one from the Crystallography Open Database"}, "values": {"filled_shells": {"C 2p": {"electrons_per_atom": 2.7, "centre_eV": -5.16, "lower_mark_eV": -9.6, "upper_mark_eV": -1.4}, "H 1s": {"electrons_per_atom": 0.7, "centre_eV": -6.05, "lower_mark_eV": -9.9, "upper_mark_eV": -3.4}, "O 2p": {"electrons_per_atom": 4.6, "centre_eV": -4.2, "lower_mark_eV": -8.1, "upper_mark_eV": -1.2}, "N 2p": {"electrons_per_atom": 3.1, "centre_eV": -5.47, "lower_mark_eV": -9.8, "upper_mark_eV": -1.3}}, "shares_within_0.3_eV_of_the_valence_band_top_percent": {"C 2p": 81, "O 2p": 10, "N 2p": 8, "the rest": 1}, "shares_within_0.3_eV_of_the_conduction_band_bottom_percent": {"C 2p": 77, "O 2p": 17, "N 2p": 1, "H 1s": 1, "the rest": 4}, "shares_of_the_highest_filled_state_percent": {"C 2p": 82, "O 2p": 10, "N 2p": 6, "the rest": 1}, "shares_of_the_lowest_empty_state_percent": {"C 2p": 79, "O 2p": 15, "N 2p": 2, "H 1s": 1, "the rest": 4}}, "ground_state": {"method": "r²SCAN+rVV10", "program": "our DFT code", "energy_above_hull_meV_per_atom": 221, "magnetic_order": "none"}, "notes_on_the_results": {"notes": ["The remaining notes are on the crystal's structure and ground state.", "Its volume ends 6% smaller than in the measured structure from which it began. The calculation leaves out thermal and zero-point expansion."]}, "run_times": {"this_property": ["Our DFT code, r²SCAN+rVV10 single point with density of states (68 atoms, 36 k-points, 336-point k-mesh for the density of states): 1.9 min on 16 vCPUs (AMD EPYC)."]}}